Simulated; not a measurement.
{"formula": "ScNi6Sn6", "space_group": "P6/mmm", "property": "plasma frequency and Fermi velocity", "method": {"name": "r²SCAN", "program": "The DFT code and BoltzTraP2 26.3.1", "known_error": "In our tests on 28 metals, its plasma frequencies missed the measured ones by 13% in the median and were mostly too high, most of all in the magnets Fe and FeSn, at 1.7 and 2.6 times the measured."}, "notes": ["BoltzTraP2 interpolated the bands from 549 irreducible k-points. The sums over the Fermi surface are at 300 K, without spin–orbit coupling. The plasma frequency is Drude's, unscreened. All electrons are taken to have one mean free path λ, which isn't calculated. Correlations that make electrons heavier are left out.", "The remaining notes are on the crystal's structure and ground state.", "r²SCAN puts grey tin, the reference for Sn, about 0.1 eV per atom too far below white tin, the metal (against the real difference in Mehl et al., arXiv:2010.07168). So a metal's formation energy can be about 0.1 eV too high for each Sn atom, as our fit to measured intermetallics also finds, with a wide scatter. That changes its energy above the hull only where elemental Sn is a competing phase."], "structure": {"cell": {"a": 5.358, "c": 8.477}, "sites": [["Sc", "1a", 0, 0, 0], ["Ni", "6i", 0.5, 0, 0.2475], ["Sn", "2c", "1/3", "2/3", 0], ["Sn", "2d", "1/3", "2/3", 0.5], ["Sn", "2e", 0, 0, 0.3312]], "relaxed_in": "r²SCAN", "starting_structure": "a guess, made by putting other elements into another crystal's structure, and relaxing or resizing it with learned potentials"}, "values": {"plasma_frequency_eV": 3.0, "rms_fermi_velocity_1e5_m_per_s": 3.69, "resistivity_times_mean_free_path_1e-16_ohm_m2": 22.0, "lowest_plasma_frequency_eV": 2.71, "highest_plasma_frequency_eV": 3.53, "resistivity_times_mean_free_path_along_best_axis_1e-16_ohm_m2": 18.9, "resistivity_times_mean_free_path_along_worst_axis_1e-16_ohm_m2": 24.0}, "ground_state": {"method": "r²SCAN", "program": "dft", "energy_above_hull_meV_per_atom": 69, "magnetic_order": "none"}, "notes_on_the_results": {"notes": ["The plasma frequency is 2.71 eV in the ab plane and 3.53 along c, with a root mean square of 3.00. On their own k-mesh, these sums have 0.41 states per eV and atom at the Fermi level.", "The resistivity times λ is 24.0 × 10⁻¹⁶ Ω m² in the ab plane and 18.9 along c, with a harmonic mean of 22.0."]}, "run_times": {"this_property": ["r²SCAN single point with band energies (13 atoms, 320 k-points, bands at 48 k-points): 54 s on 4 vCPUs (Intel Xeon).", "r²SCAN single point with band energies, 6 runs (13 atoms, 320 k-points): from 12 s (bands at 95 k-points) to 42 s (bands at 320 k-points) on 16 vCPUs, summing to 2.8 min.", "BoltzTraP2, band interpolation and Boltzmann transport, 4 runs (13 atoms, 7 bands): from 3 s (48 irreducible k-points) to 4 s (549 irreducible k-points) on 4 vCPUs (AMD EPYC), summing to 13 s.", "Together these used 49 vCPU-minutes."]}}